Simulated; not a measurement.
{"formula": "Nd2Ti3O8Cl2", "space_group": "Pbcn", "property": "orbital make-up of the electronic states", "method": {"name": "r²SCAN, with Löwdin's projections of the states", "program": "our DFT code", "known_error": "In our tests on 61 crystals, our DFT code and VASP agreed within 0.05 eV on a centre and 1 point on a share nine times in ten, but another choice of orbitals often changes a share by 10 to 60% of itself, and typically moves a centre by 0.1 eV, or by 0.3 for an early metal's d and 0.7 for a metal's p."}, "notes": ["Our DFT code projects the states on free atoms' orbitals, made orthogonal by Löwdin's method, and our own script averages over energy, so counts and shares are approximate.", "A shell's centre is the mean energy of the middle 80% of its filled states, over all its element's atoms, and its marks are the means around their 10% and 90% points. Its count includes its share of the bonds, so a formally empty shell has one too.", "What a shell has below the lowest energy that is counted, as in the 2s bands of N, O and F, is left out, so its count can be short.", "Energies are from the valence-band top, and states are counted down to −12 eV. A shell may have gaps between its marks, so its centre is a mean and needn't be a level. Weight in a distant band can pull a mark far out, and the centre too.", "The shares of the highest filled and the lowest empty state are means over any states that are degenerate with them. Those within 0.3 eV can differ, since a flatter band nearby can outweigh that state.", "The rest of the states lies in shells that aren't named, such as most elements' outer s, or in no orbital, as between the atoms. Most metals' empty p shells aren't projected on, so their neighbours' counts and shares take in part of that weight.", "The d shell of Nd is wide enough to take in part of the neighbours' states, so its weight in the filled states can be too high.", "The remaining notes are on the crystal's structure and ground state.", "Nd is calculated as trivalent, with its 4f electrons held in the core, so their moment and levels are left out. Its PAW file is pslibrary's, regenerated with an added f projector that was set by agreement with VASP.", "The gap in r²SCAN is usually too narrow, but the 4f levels that are left out, above all Pr's and Tb's, can really lie inside a wide gap, and make the real one narrower still."], "structure": {"cell": {"a": 14.837, "b": 11.582, "c": 5.028}, "sites": [["Nd", "8d", 0.1627, 0.1369, 0.0225], ["Ti", "4c", 0, 0.592, 0.25], ["Ti", "8d", 0.1623, 0.4227, 0.1291], ["O", "8d", 0.0765, 0.455, 0.4379], ["O", "8d", 0.0812, 0.3177, 0.9261], ["O", "8d", 0.2205, 0.2986, 0.2508], ["O", "8d", 0.2368, 0.4689, 0.8284], ["Cl", "8d", 0.0766, 0.1031, 0.5178]], "relaxed_in": "r²SCAN", "starting_structure": "a calculated one from the Materials Project"}, "values": {"filled_shells": {"Nd 5d": {"electrons_per_atom": 1.2, "centre_eV": -2.4, "lower_mark_eV": -3.6, "upper_mark_eV": -1.0}, "Ti 3d": {"electrons_per_atom": 2.0, "centre_eV": -2.87, "lower_mark_eV": -4.0, "upper_mark_eV": -1.1}, "O 2p": {"electrons_per_atom": 4.9, "centre_eV": -2.04, "lower_mark_eV": -3.8, "upper_mark_eV": -0.5}, "Cl 3p": {"electrons_per_atom": 5.4, "centre_eV": -1.47, "lower_mark_eV": -2.9, "upper_mark_eV": -0.4}}, "shares_within_0.3_eV_of_the_valence_band_top_percent": {"O 2p": 51, "Cl 3p": 44, "Ti 3d": 2, "Nd 5d": 1, "the rest": 2}, "shares_within_0.3_eV_of_the_conduction_band_bottom_percent": {"Ti 3d": 90, "O 2p": 7, "Nd 5d": 1, "the rest": 2}, "shares_of_the_highest_filled_state_percent": {"O 2p": 59, "Cl 3p": 37, "Ti 3d": 2, "Nd 5d": 1, "the rest": 1}, "shares_of_the_lowest_empty_state_percent": {"Ti 3d": 92, "O 2p": 5, "Nd 5d": 2, "the rest": 1}}, "ground_state": {"method": "r²SCAN", "program": "our DFT code", "energy_above_hull_meV_per_atom": 0, "magnetic_order_without_4f_moments": "none"}, "run_times": {"this_property": ["Our DFT code, r²SCAN single point with density of states (60 atoms, 45 k-points, 220-point k-mesh for the density of states): 2.7 min on 16 vCPUs (AMD EPYC)."]}}